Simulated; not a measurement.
{"property": "how strain changes a hop's barrier", "host": "wurtzite AlN", "formula": "AlN", "defect": "an interstitial H", "symbol": "H_i", "method": "Plane-wave PAW DFT, in a supercell of 160 sites with one k-point away from Γ, Gaussian smearing of 0.01 eV and no symmetry, at 0 K and without vibrations, dispersion or spin–orbit coupling. The starts are the lowest form and the highest saddle of the lowest path for long-range travel that a search with elastic bands had found in r²SCAN, without strain and with an older build. r²SCAN relaxed the atoms to 0.005 eV/Å without strain, and to 0.01 at each strain of the series. The saddle, to twice those forces, came from a minimum-mode search that tested its curvature and order once but not its ends, and was mostly followed by relaxations across that mode and our own Newton steps along it. HSE06 and PBEsol each moved the atoms again, without strain. Each method has its own lattice and elastic constants, and its cutoff's middle is 570 eV in r²SCAN, 510 eV in HSE06 and 510 eV in PBEsol. Each relaxed cell was searched for lower electronic states. A strained one starts from the unstrained structure and magnetic order, so another form may come lower under strain. Dipoles come from the stress less the perfect supercell's, averaged over the defect's own symmetry. Charged formation energies have Kumagai and Oba's correction, with r²SCAN's static permittivity and its slope in the strain. Their dipoles take the band edge's own slope, in place of the program's estimated offset. A barrier is a plain difference of energies.", "known_error": "This kind missed its check against measurements. The main methods missed five measured migration volumes, all small, by 93% of their mean size on average. Only one was in a host with a gap, germanium, where r²SCAN has the right sign but over twice the size. No saddle's anisotropy was checked. A migration volume can depend on the supercell's size, mostly in oxides and Ge. In r²SCAN a larger supercell changed 13 of 77 migration volumes by over 10% and 0.5 Å³, with a median of 19% among those. Ten of them were among the 32 in oxides, and two among the five in Ge.", "definitions": "Strain and stress are positive in tension. The conventional cell's a lies along x and its b in the plane of x and y, and tensors are listed as xx, yy, zz, yz, xz and xy. The elastic dipole is minus the formation energy's slope in the strain, with the atoms' chemical potentials fixed. The relaxation volume is that energy's slope in the pressure, where 1 Å³ is 6.24 meV/GPa. It's the crystal's change of volume at a fixed number of sites. An atom's listed neighbours are only its nearest, and may leave out bonds that are over about a tenth longer. A charged defect's values depend on where its electrons go, and have the Fermi level tied to the valence band's top unless they name the conduction band. Where a strain splits either edge, dipoles and slopes take its mean. The barrier is the saddle's energy over the lowest form's, which needn't lie beside it, and leaves out the defect's formation. The migration dipole is the saddle's less the mean over the lowest form's orientations, and a positive migration volume means that pressure raises the barrier. Under biaxial strain the crystal is a film on the named plane with a free face, and under uniaxial stress a bar along the named direction with free sides, both by linear elasticity. Slopes are for the printed orientation under each equivalent plane or direction. The series takes at each sign the one that lowers the energy most, as if the defect could turn, and does so for the form and the saddle separately, so it gives the easiest copy of this hop, which needn't be enough for long-range travel. The barrier's slopes hold only while a strain splits the lowest form's orientations by less than kT.", "notes": ["Another form lay within 0.15 eV of the lowest, and could fall below it under strain.", "Another path's top lay within 0.15 eV of this saddle, and could come lower under strain.", "This charge needn't be the stable one at a given Fermi level.", "Without strain, one such path runs only within one plane, or any equivalent one, and the search found none as low that spreads further."], "host_crystal": {"space_group": "P6_3mc", "a_b_c_Å": {"r²SCAN": [3.107, 3.107, 4.979], "HSE06": [3.105, 3.105, 4.968], "PBEsol": [3.113, 3.113, 4.982]}, "volume_per_atom_Å3": {"r²SCAN": 10.41, "HSE06": 10.37, "PBEsol": 10.45}, "bulk_modulus_GPa": {"r²SCAN": 210, "HSE06": 212, "PBEsol": 200}, "elastic_constants_in_r²SCAN_GPa": {"C11": 407, "C12": 137, "C13": 105, "C33": 383, "C44": 123, "C66": 135}, "band_gap_eV": {"r²SCAN": 4.91, "HSE06": 5.62, "PBEsol": 4.11}, "gap_under_pressure_meV_per_GPa": {"r²SCAN": 42.1, "HSE06": 43.7, "PBEsol": 41.2}}, "lowest_form": {"charge": 1, "net_spin_μB": 0, "structure_in_r²SCAN": {"point_group_within_0.1_Å": "3m", "in_words": "One H lies between the sites, with 1 N at 1.01 Å. The host's other largest moves are Al by 0.84 Å.", "nearest_atoms_Å": ["H 0.00 0.00 0.00", "N 0.02 -0.01 1.01", "Al 0.03 -0.01 -1.96"]}, "Bader_charges_and_volumes_in_r²SCAN": "H +0.23 e and 3.0 Å³; the perfect host's Al +2.50 e and 3.7 Å³; the perfect host's N -2.50 e and 17.1 Å³", "elastic_dipole_eV": {"r²SCAN": [3.5, 3.5, 13.5, 0.0, 0.0, 0.0], "HSE06": [3.3, 3.3, 13.4, 0.0, 0.0, 0.0], "PBEsol": [3.4, 3.4, 13.0, 0.2, -0.3, 0.0]}, "relaxation_volume_Å3": {"r²SCAN": 5.5, "HSE06": 5.4, "PBEsol": 5.6}, "relaxation_volume_with_the_Fermi_level_at_the_conduction_band_Å3": {"r²SCAN": 12.3, "HSE06": 12.4, "PBEsol": 12.2}}, "saddle": {"charge": 1, "net_spin_μB": 0, "structure_in_r²SCAN": {"point_group_within_0.1_Å": "m", "in_words": "One H lies between the sites, with 2 N at 1.41 Å and 1 Al at 1.71 Å.", "nearest_atoms_Å": ["H 0.00 0.00 0.00", "N -0.43 -1.33 0.18", "N 0.93 1.04 0.18", "Al 1.23 -0.71 0.95"]}, "Bader_charges_and_volumes_in_r²SCAN": "H +0.37 e and 2.0 Å³", "elastic_dipole_eV": {"r²SCAN": [-0.3, -5.5, 11.0, -0.1, 0.2, -4.5], "HSE06": [-0.6, -5.8, 10.7, -0.1, 0.2, -4.6], "PBEsol": [-0.5, -5.3, 10.7, -0.1, 0.1, -4.2]}, "relaxation_volume_Å3": {"r²SCAN": 1.8, "HSE06": 1.5, "PBEsol": 1.8}, "relaxation_volume_with_the_Fermi_level_at_the_conduction_band_Å3": {"r²SCAN": 8.5, "HSE06": 8.5, "PBEsol": 8.4}}, "hop": {"largest_moves_between_its_ends": "H by (-0.6, -1.1, 0.0) Å", "barrier_eV": {"r²SCAN": 0.88, "HSE06": 0.91, "PBEsol": 0.65}, "migration_dipole_eV": {"r²SCAN": [-3.8, -9.0, -2.6, -0.1, 0.2, -4.5], "HSE06": [-3.9, -9.2, -2.7, -0.1, 0.2, -4.6], "PBEsol": [-3.9, -8.7, -2.4, -0.1, 0.1, -4.2]}, "migration_volume_Å3": {"r²SCAN": -3.8, "HSE06": -3.9, "PBEsol": -3.8}, "slopes_of_the_barrier": {"meV_per_%_of_biaxial_strain": {"(0 0 1)": {"r²SCAN": 113, "HSE06": 116, "PBEsol": 112}}, "meV_per_%_of_strain_under_uniaxial_stress": {"[1 0 0], [0 1 0]": {"r²SCAN": 7, "HSE06": 7, "PBEsol": 8}, "[1 1 0]": {"r²SCAN": 107, "HSE06": 109, "PBEsol": 101}}}, "classical_rates_with_an_assumed_prefactor_of_1e13_per_s": {"at_400_°C": {"log10_of_hops_per_s": {"r²SCAN": 6.4, "HSE06": 6.2, "PBEsol": 8.1}, "factor_at_1_GPa_of_pressure": {"r²SCAN": 1.5, "HSE06": 1.5, "PBEsol": 1.5}, "range_of_the_methods_in_decades": 1.9}, "at_1000_°C": {"log10_of_hops_per_s": {"r²SCAN": 9.5, "HSE06": 9.4, "PBEsol": 10.4}, "factor_at_1_GPa_of_pressure": {"r²SCAN": 1.2, "HSE06": 1.2, "PBEsol": 1.2}, "range_of_the_methods_in_decades": 1.0}}}, "agreement_of_the_methods": "Each of the defect's volumes and slopes has 3 methods. Of the 7 that aren't close to zero, they agree on every sign, and their range is a median 4% of the largest size.", "series_in_r²SCAN": {"hydrostatic_pressure": {"volume_change_%": [-1.5, 0.0, 1.5], "pressure_GPa": [3.24, 0.0, -3.05], "lowest_form": {"mean_distance_from_H_to_its_1_nearest_N_Å": [1.007, 1.009, 1.01]}, "saddle": {"mean_distance_from_H_to_its_2_nearest_N_Å": [1.406, 1.41, 1.414]}, "barrier_eV": [0.801, 0.876, 0.949]}, "biaxial_strain_on_(0 0 1)": {"strain_%": [-2.0, -1.0, 0.0, 1.0, 2.0], "stress_GPa": [-10.58, -5.08, 0.0, 4.68, 8.97], "volume_change_per_unit_strain": 1.45, "lowest_form": {"mean_distance_from_H_to_its_1_nearest_N_Å": [1.008, 1.008, 1.009, 1.009, 1.009]}, "saddle": {"mean_distance_from_H_to_its_2_nearest_N_Å": [1.391, 1.401, 1.41, 1.419, 1.428]}, "barrier_eV": [0.634, 0.759, 0.876, 0.984, 1.084]}, "uniaxial_stress_along_[1 0 0]_unless_another_is_named": {"strain_%": [-1.0, 0.0, 1.0], "stress_GPa": [-3.56, 0.0, 3.39], "volume_change_per_unit_strain": 0.52, "lowest_form": {"mean_distance_from_H_to_its_1_nearest_N_Å": [1.009, 1.009, 1.009]}, "saddle": {"direction": ["[1 1 0]", null, "[1 0 0]"], "mean_distance_from_H_to_its_2_nearest_N_Å": [1.399, 1.41, 1.41]}, "barrier_eV": [0.768, 0.876, 0.883]}}, "run_times": ["r²SCAN relaxation and search for lower states of the perfect supercell, in the DFT code (160 atoms): 79 s on 8 vCPUs (AMD EPYC).", "r²SCAN relaxation and search for lower states, in the DFT code (161 atoms): 77 s on 8 vCPUs (AMD EPYC).", "r²SCAN relaxations and searches for lower states under strain of the perfect supercell, in the DFT code, 4 runs (160 atoms): 119 to 241 s each on 8 vCPUs (AMD EPYC).", "r²SCAN relaxations and searches for lower states under strain, in the DFT code (161 atoms): 501 s on 8 vCPUs (AMD EPYC).", "r²SCAN saddle search and search for lower states, in the DFT code (161 atoms): 342 s on 8 vCPUs (AMD EPYC).", "r²SCAN saddle searches and searches for lower states under strain, in the DFT code (161 atoms): 484 s on 8 vCPUs (AMD EPYC).", "HSE06 relaxation and search for lower states of the perfect supercell, in the DFT code (160 atoms): 27 s on one H200.", "HSE06 relaxation and search for lower states, in the DFT code (161 atoms): 25 s on one H200.", "HSE06 saddle search and search for lower states, in the DFT code (161 atoms): 26 s on one H200.", "PBEsol relaxation and search for lower states of the perfect supercell, in the DFT code (160 atoms): 36 s on 8 vCPUs (AMD EPYC).", "PBEsol relaxation and search for lower states, in the DFT code (161 atoms): 47 s on 8 vCPUs (AMD EPYC).", "PBEsol saddle search and search for lower states, in the DFT code (161 atoms): 41 s on 8 vCPUs (AMD EPYC)."]}